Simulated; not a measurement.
{"conductor": "Al (fcc)", "boundary": "Σ5 (310)[001] symmetric tilt boundary", "disorientation_deg": 36.9, "guest": "Mg", "series": ["The resistance that guests add to the Σ5 (310)[001] symmetric tilt boundary of Al (fcc)", "The resistance that Mg adds to conductors' grain boundaries"], "method": "Landauer transmission at zero bias between two semi-infinite perfect crystals, from plane-wave PAW DFT in our DFT code, in r²SCAN, PBEsol and LAK (the meta-GGA of Lebeda, Aschebrock and Kümmel), all on one structure. The junction's potential comes from a slab of 80 atoms, with about 15 Å or more of each crystal, k-points that span 38 Å or more, a Gaussian smearing of 0.1 eV and no search for lower electronic states. Each crystal's potential comes from a bulk run of its own. The plane waves fade out smoothly around 300 eV in r²SCAN, 300 eV in PBEsol and 570 eV in LAK. The conductance per area, G, is averaged over the electrons' energies at 300 K, with the atoms at rest, and is summed over 1,118 inequivalent k-points in r²SCAN, which the program refined. With G₁ and G₂ the perfect crystals' ballistic conductances, the specific resistance is 1/G − (1/G₁ + 1/G₂)/2, a formula that takes the arriving electrons' directions to be randomised. 1 fΩ m² is 10⁻¹⁵ Ω m². Those sizes and methods are of the cell with 3.96 guests per nm². The clean boundary has the same cutoffs, in its own repeat.", "structure_found_by": "The clean boundary is flat, ordered and at 0 K. 11,416 trials on interatomic potentials, ranked by the learned potential PET-MAD, proposed its forms. r²SCAN relaxed the best in a periodic bicrystal, whose boundaries are about 14 Å apart, and this is the lowest that ended soundly, or the simplest that ties with it. It was then set between two perfect crystals at r²SCAN's lattice, which were held at the offset of that bicrystal's grains, and r²SCAN relaxed the 21 Å between them again, in a slab with about 7 Å or more of each. At 0.99 guests per nm², a learned potential proposed the guest's sites, r²SCAN relaxed 6 of them, and the lowest sound one was taken. Each denser cell starts from that site in a smaller repeat, with no new search, so it needn't be the lowest form at its coverage, and whether it would form wasn't calculated. Every cell was relaxed as a bicrystal with guests at one of its two boundaries, whose grains could part and slide, and then between perfect crystals as the clean one was. The guests are an ordered array, and not a random one. The dilute guest had no moment over 0.1 μB, so no cell has spin.", "tests": "On 15 ordered grain boundaries in 11 conductors, 25 Å of each crystal in the slab changed the resistance by at most 0.5%. Relaxing a region about 10 Å thicker around each of those boundaries changed its resistance by at most 2%. As a second code, SIESTA with TBtrans repeated 200 of our smaller ordered boundaries in PBEsol, on the same structures and by the same formula. Of those, 95 had a guest, and 183 were drawn at random. It gave no result on 2 more. Our DFT code's whole resistance differed from SIESTA's by a median 1.3%, and by at most 20%. In seven null tests, in which the guest was the host's own atom in a shaken supercell, the resistance came within 1.5% of the clean boundary's, and our margin for a real change is twice that. Without the refined run, what the guests add in the main method moved by a median 0.2% of the clean boundary's resistance, and by at most 3%, in 51 cells of 19 cases. A null test at copper's coherent twin was then 3.6% off, so without that run the margin is 7% at a boundary that reflects under a tenth.", "lab_check": "We found no usable measurement of what a known amount of an impurity adds to a boundary's resistance. On elemental metals' clean boundaries this method missed its lab check, as in earlier studies, since real polycrystals resisted up to several times as much.", "the_dilute_site": {"about": "In r²SCAN, PBEsol and RPBE, on r²SCAN's structures, scaled to each method's lattice, at a fixed length and at 0 K. A negative energy favours the boundary over the guest's lowest site in the bulk. In 20 tests, twice the area moved such an energy by about 0.04 eV on average (3 to 6% of the mean size), and by 0.2 eV at most. The lab check above isn't of these energies.", "sort": "in place of Al", "distance_from_the_boundary's_plane_A": 0.0, "segregation_energy_eV": {"r²SCAN": -0.59, "PBEsol": -0.49, "RPBE": -0.49}}, "by_coverage": [{"guests_per_nm2": 0.99, "guests'_spacing_along_their_rows_and_between_those_A": [10.2, 9.9], "doubts": ["Some of these results are doubtful; see the notes after them."], "results": {"r²SCAN": {"specific_resistance_fOhm_m2": 0.374, "conductance_per_fOhm_m2": 0.9343, "perfect_crystal's_ballistic_conductance_per_fOhm_m2": 1.44, "percent_of_channels_reflected": 35.0, "program's_estimate_of_the_k_sum's_error_in_the_conductance_percent": 0.7}, "PBEsol": {"specific_resistance_fOhm_m2": 0.344, "conductance_per_fOhm_m2": 0.9958, "perfect_crystal's_ballistic_conductance_per_fOhm_m2": 1.52, "percent_of_channels_reflected": 34.3, "program's_estimate_of_the_k_sum's_error_in_the_conductance_percent": 0.7}, "LAK": {"specific_resistance_fOhm_m2": 0.379, "conductance_per_fOhm_m2": 0.9185, "perfect_crystal's_ballistic_conductance_per_fOhm_m2": 1.41, "percent_of_channels_reflected": 34.8, "program's_estimate_of_the_k_sum's_error_in_the_conductance_percent": 0.8}}, "clean_boundary's_specific_resistance_fOhm_m2": {"r²SCAN": 0.345, "PBEsol": 0.318, "LAK": 0.35}, "added_resistance_fOhm_m2": {"r²SCAN": 0.029, "PBEsol": 0.027, "LAK": 0.029}, "added_as_percent_of_the_clean": {"r²SCAN": 8, "PBEsol": 8, "LAK": 8}, "agreement": "All 3 methods with a value have it raise the resistance, by 8%.", "in_r²SCAN": {"guest's_neighbours_within_1.25_times_its_shortest_bonds_A": {"Al": [2.94, 2.94, 3.01, 3.01, 3.02, 3.02, 3.16, 3.16, 3.18, 3.18, 3.18, 3.18, 3.22, 3.22]}, "widening_over_the_clean_boundary_A": 0.02, "grains'_slide_from_the_start_A": 0.0, "largest_change_in_a_distance_under_3.5_A_from_the_start_A": 0.04, "guest's_Bader_charge_e": "left out, as the program doubted its basins"}, "notes_on_the_results": {"doubts": ["In r²SCAN and PBEsol and LAK this cell or the clean one lacks the second, refined self-consistent run, so their difference is less sure."]}}, {"guests_per_nm2": 3.96, "guests'_spacing_along_their_rows_and_between_those_A": [4.0, 6.3], "doubts": ["Some of these results are doubtful; see the notes after them."], "results": {"r²SCAN": {"specific_resistance_fOhm_m2": 0.46, "conductance_per_fOhm_m2": 0.8654, "perfect_crystal's_ballistic_conductance_per_fOhm_m2": 1.44, "percent_of_channels_reflected": 39.8, "program's_estimate_of_the_k_sum's_error_in_the_conductance_percent": 0.6}, "PBEsol": {"specific_resistance_fOhm_m2": 0.425, "conductance_per_fOhm_m2": 0.9222, "perfect_crystal's_ballistic_conductance_per_fOhm_m2": 1.52, "percent_of_channels_reflected": 39.2, "program's_estimate_of_the_k_sum's_error_in_the_conductance_percent": 0.6}, "LAK": {"specific_resistance_fOhm_m2": 0.471, "conductance_per_fOhm_m2": 0.8482, "perfect_crystal's_ballistic_conductance_per_fOhm_m2": 1.41, "percent_of_channels_reflected": 39.9, "program's_estimate_of_the_k_sum's_error_in_the_conductance_percent": 0.6}}, "clean_boundary's_specific_resistance_fOhm_m2": {"r²SCAN": 0.345, "PBEsol": 0.318, "LAK": 0.35}, "added_resistance_fOhm_m2": {"r²SCAN": 0.115, "PBEsol": 0.108, "LAK": 0.12}, "added_as_percent_of_the_clean": {"r²SCAN": 33, "PBEsol": 34, "LAK": 34}, "agreement": "All 3 methods with a value have it raise the resistance, by 33% to 34%.", "in_r²SCAN": {"guest's_neighbours_within_1.25_times_its_shortest_bonds_A": {"Al": [2.91, 2.91, 3.0, 3.0, 3.0, 3.0, 3.17, 3.17, 3.19, 3.19, 3.19, 3.19, 3.26, 3.26]}, "widening_over_the_clean_boundary_A": 0.05, "grains'_slide_from_the_start_A": 0.01, "largest_change_in_a_distance_under_3.5_A_from_the_start_A": 0.06, "guest's_Bader_charge_e": "left out, as the program doubted its basins"}, "notes_on_the_results": {"doubts": ["In r²SCAN and PBEsol and LAK this cell or the clean one lacks the second, refined self-consistent run, so their difference is less sure."]}}], "the_boundary": {"about": "In r²SCAN, for the clean boundary in the periodic bicrystal. A bond joins atoms within 3.41 Å. An atom is disturbed if its neighbours lie, as a root mean square, over a tenth of the shortest bond from their places in either grain.", "lattice_constants_A": [3.995, 3.995, 3.995], "energy_J_m2": 0.631, "excess_volume_A3_per_A2": 0.43, "repeat's_area_A2": 25.2, "the_boundary's_plane_is": "a mirror", "disturbed_atoms_per_nm2": 23.8, "net_bonds_missing_per_nm2": 11.9, "shortest_distances_A": {"bicrystal": {"Al–Al": 2.57}, "bulk": {"Al–Al": 2.82}}}, "structure_at_3.96_guests_per_nm2": {"guest's_place_among_the_atoms_between_counted_from_0": 15, "repeat_in_the_plane_A": [[3.9947, 0.0, 0.0], [0.0, 6.3161, 0.0]], "lower_crystal": {"fills_the_heights_below_A": 3.965, "vectors_A": [[-3.9947, 0.0, 0.0], [0.0, -6.3161, 0.0], [1.9973, -1.8948, 0.6316]], "atoms_A": [["Al", 3.002, 0.951, 6.808]]}, "atoms_between_A": [["Al", 3.002, 2.199, 4.284], ["Al", 1.004, 0.302, 4.915], ["Al", 3.002, 4.72, 5.536], ["Al", 1.004, 2.823, 6.164], ["Al", 3.002, 0.922, 6.788], ["Al", 1.004, 5.342, 7.428], ["Al", 3.002, 3.445, 8.044], ["Al", 1.004, 1.541, 8.676], ["Al", 3.002, 5.956, 9.318], ["Al", 1.004, 4.069, 9.96], ["Al", 3.002, 2.188, 10.532], ["Al", 1.004, 0.247, 11.234], ["Al", 3.001, 4.704, 11.902], ["Al", 1.004, 2.809, 12.457], ["Al", 3.001, 0.901, 12.969], ["Mg", 1.004, 5.399, 14.284], ["Al", 3.001, 3.28, 14.284], ["Al", 3.001, 0.901, 15.599], ["Al", 1.004, 2.81, 16.111], ["Al", 3.001, 4.705, 16.666], ["Al", 1.004, 0.248, 17.334], ["Al", 3.001, 2.189, 18.036], ["Al", 1.004, 4.07, 18.608], ["Al", 3.001, 5.958, 19.249], ["Al", 1.004, 1.543, 19.891], ["Al", 3.001, 3.447, 20.524], ["Al", 1.004, 5.343, 21.14], ["Al", 3.001, 0.924, 21.779], ["Al", 1.003, 2.825, 22.403], ["Al", 3.001, 4.722, 23.032], ["Al", 1.003, 0.304, 23.653], ["Al", 3.001, 2.201, 24.284]], "upper_crystal": {"fills_the_heights_above_A": 24.602, "vectors_A": [[3.9947, 0.0, 0.0], [0.0, 6.3161, 0.0], [-1.9973, 1.8948, 0.6316]], "atoms_A": [["Al", 3.001, 0.953, 21.76]]}}, "run_times": ["r²SCAN relaxation between two leads, in our DFT code (54 atoms): 7 s on one H200.", "r²SCAN relaxation of a bicrystal and its third vector, in our DFT code (176 atoms): 49 s on 32 vCPUs (AMD EPYC).", "r²SCAN relaxation of a bicrystal and its third vector, in our DFT code (176 atoms): 12 s on one H100.", "r²SCAN relaxation between two leads, in our DFT code, 2 runs (54 to 216 atoms): 28 to 108 s each on 32 vCPUs (Intel Xeon).", "r²SCAN transmission in our DFT code, 2 runs (80 to 320 atoms): 26 to 212 s each on one H100.", "PBEsol transmission in our DFT code, 2 runs (80 to 320 atoms): 23 to 237 s each on one H100.", "LAK transmission in our DFT code, 2 runs (80 to 320 atoms): 41 to 650 s each on one H100.", "r²SCAN relaxation of a bicrystal and its third vector, in our DFT code, 2 runs (44 atoms): 43 to 84 s each on 16 vCPUs (Intel Xeon).", "r²SCAN transmission in our DFT code (80 atoms): 667 s on 32 vCPUs (Intel Xeon).", "PBEsol transmission in our DFT code (80 atoms): 241 s on 32 vCPUs (AMD EPYC).", "LAK transmission in our DFT code (80 atoms): 976 s on 32 vCPUs (Intel Xeon)."]}